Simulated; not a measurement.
{"formula": "Ni8GeSi2", "space_group": "Immm", "property": "plasma frequency and Fermi velocity", "method": {"name": "r²SCAN", "program": "The DFT code and BoltzTraP2 26.3.1", "known_error": "In our tests on 28 metals, its plasma frequencies missed the measured ones by 13% in the median and were mostly too high, most of all in the magnets Fe and FeSn, at 1.7 and 2.6 times the measured."}, "notes": ["BoltzTraP2 interpolated the bands from 766 irreducible k-points. The sums over the Fermi surface are at 300 K, without spin–orbit coupling. The plasma frequency is Drude's, unscreened. All electrons are taken to have one mean free path λ, which isn't calculated. Correlations that make electrons heavier are left out."], "structure": {"cell": {"a": 3.634, "b": 6.264, "c": 10.668}, "sites": [["Ni", "4g", 0, 0.3023, 0], ["Ni", "4i", 0, 0, 0.1504], ["Ni", "8l", 0, 0.2241, 0.3369], ["Ge", "2b", 0, 0.5, 0.5], ["Si", "4j", 0.5, 0, 0.3145]], "relaxed_in": "r²SCAN", "starting_structure": "a calculated one from the Alexandria database"}, "values": {"plasma_frequency_eV": 3.45, "rms_fermi_velocity_1e5_m_per_s": 3.42, "resistivity_times_mean_free_path_1e-16_ohm_m2": 15.0, "lowest_plasma_frequency_eV": 2.81, "highest_plasma_frequency_eV": 3.86, "resistivity_times_mean_free_path_along_best_axis_1e-16_ohm_m2": 11.7, "resistivity_times_mean_free_path_along_worst_axis_1e-16_ohm_m2": 21.2}, "ground_state": {"method": "r²SCAN", "program": "dft", "energy_above_hull_meV_per_atom": 32, "magnetic_order": "none"}, "notes_on_the_results": {"notes": ["The plasma frequency is 3.86 eV along b, 3.57 along c and 2.81 along a, with a root mean square of 3.45. On their own k-mesh, these sums have 0.43 states per eV and atom at the Fermi level.", "The resistivity times λ is 11.7 × 10⁻¹⁶ Ω m² along b, 14.7 along c and 21.2 along a, with a harmonic mean of 15.0."]}, "run_times": {"this_property": ["r²SCAN single point with band energies, 5 runs (11 atoms, 432 k-points): from 9 s (bands at 112 k-points) to 23 s (bands at 766 k-points) on 16 vCPUs (AMD EPYC), summing to 88 s.", "BoltzTraP2, band interpolation and Boltzmann transport, 3 runs (11 atoms, 7 bands): from 6 s (112 irreducible k-points) to 11 s (766 irreducible k-points) on 4 vCPUs (AMD EPYC), summing to 24 s.", "Together these used 25 vCPU-minutes."]}}